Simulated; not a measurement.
{"formula": "BeP2", "space_group": "P4_12_12", "property": "dielectric response", "method": {"name": "r²SCAN perturbation theory, at 0 K", "program": "dft", "known_error": "In our tests against measurements, in r²SCAN, electronic permittivities of main-group and closed-shell compounds were typically 4% too high (65 crystals), and static ones under 20 were 4% off (85, mostly measured at room temperature)."}, "notes": ["The indices and the reflectance, at normal incidence, hold well below the gap and above the vibrations, and the polarisability is by Clausius and Mossotti's relation. A single permittivity is a mean over directions, and the single index and the reflectance follow from the mean electronic permittivity. The principal indices are listed lowest first, and the birefringence is their spread.", "Tensors have x along a and y in the plane of a and b, and a Born tensor is that of the atom at its site's listed position, with a row for each direction of the field. An element's sites are numbered in the structure's order.", "The listed frequencies are harmonic, at Γ and transverse, with each degenerate set given once. Stability away from Γ wasn't calculated.", "The static permittivity is for a cell that keeps its shape, so it leaves out any part from a piezoelectric strain.", "The remaining notes are on the crystal's structure and ground state.", "The gap in r²SCAN is typically 20 to 30% too narrow, by our tests."], "caution": "Some of these results are doubtful; see the notes after them.", "structure": {"cell": {"a": 4.798, "c": 17.114}, "sites": [["Be", "8b", 0.1467, 0.343, 0.303], ["P", "8b", 0.0083, 0.9827, 0.6257], ["P", "8b", 0.1696, 0.6798, 0.0525]], "relaxed_in": "r²SCAN", "starting_structure": "a guess, made by putting other elements into another crystal's structure, and relaxing or resizing it with learned potentials"}, "values": {"static_permittivity": 8.75, "electronic_permittivity": 8.46, "ionic_permittivity": 0.3, "refractive_index": 2.91, "principal_refractive_indices": [2.835, 2.944, 2.944], "birefringence": 0.109, "reflectance_below_the_gap": 0.238, "electronic_polarisability_Å3_per_formula_unit": 8.38, "static_permittivity_tensor": [[8.96, 0, 0], [0, 8.96, 0], [0, 0, 8.34]], "electronic_permittivity_tensor": [[8.67, 0, 0], [0, 8.67, 0], [0, 0, 8.04]], "born_charges_e": [{"site": "Be", "mean": 0.76, "tensor": [[0.61, -0.25, -0.05], [-0.13, 0.88, 0.07], [-0.31, 0.22, 0.79]]}, {"site": "P1", "mean": -0.4, "tensor": [[-0.39, 0.1, -0.09], [0, -0.25, -0.33], [-0.16, -0.32, -0.58]]}, {"site": "P2", "mean": -0.36, "tensor": [[-0.5, -0.52, 0.14], [-0.46, -0.36, 0.17], [-0.13, 0.04, -0.21]]}], "infrared_active_frequencies_cm-1": [92, 137, 151, 215, 240, 262, 265, 266, 349, 359, 421, 453, 460, 471, 476, 482, 532, 545, 559, 569, 575, 579, 617, 619, 627], "permittivity_that_each_adds": [0.0, 0.0, 0.0, 0.01, 0.01, 0.0, 0.0, 0.0, 0.0, 0.01, 0.0, 0.0, 0.0, 0.0, 0.0, 0.0, 0.0, 0.0, 0.1, 0.01, 0.0, 0.0, 0.04, 0.08, 0.0], "other_optical_frequencies_cm-1": [91, 100, 100, 188, 216, 233, 235, 251, 270, 282, 284, 315, 414, 424, 444, 463, 470, 478, 525, 544, 558, 567, 576, 580, 611, 621, 626], "highest_polar_longitudinal_frequency_cm-1": 628}, "ground_state": {"method": "r²SCAN", "program": "dft", "energy_above_hull_meV_per_atom": 22, "magnetic_order": "none"}, "notes_on_the_results": {"notes": ["The k-mesh may be coarse for the vibrations. It wasn't refined further, since a small error in their forces would change the static permittivity by under 4%.", "Of the 0.30 that the ions add to the mean permittivity, 0.10 comes from the vibration at 559 cm⁻¹ (kinetic energy 80% Be and 20% P), 0.08 from that at 619 cm⁻¹ (85% Be and 15% P) and 0.04 from that at 617 cm⁻¹ (78% Be and 22% P). The polar vibrations' mean frequency, weighted by what each adds and taken over inverse squares, is 521 cm⁻¹. That leaves out those under 240 cm⁻¹, which together add only 0.01.", "The lowest optical vibration's kinetic energy is 90% P and 10% Be, and the highest one's 84% Be and 16% P.", "The remaining notes are on the crystal's structure and ground state.", "The crystal lies 22 meV per atom above another structure of this formula, one from the Materials Project in space group C2/c."]}, "run_times": {"this_property": ["r²SCAN DFPT Γ-point phonons, permittivity and Born charges with their ground state (24 atoms, 36 k-points, further k-points of its own for the field's response): 62 s on 16 vCPUs (AMD EPYC)."]}}